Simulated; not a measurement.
{"formula": "MgSi(BO3)2", "space_group": "R-3", "property": "phonon spectrum", "method": {"name": "harmonic phonons by finite displacements in r²SCAN", "program": "The DFT code for the forces and phonopy 4.13 for the interpolation, with our own scripts for the force constants and sums", "known_error": "In our tests of r²SCAN on insulators without moments, the highest optical frequency at Γ, without any longitudinal shift, was typically 1.3% from the measured one (91 crystals) and the entropy at 298 K 1.2% (62), with nine in ten within about 6 and 4%, but one soft polar mode was 30% too low."}, "notes": ["The force constants are from frozen waves at 8 distinct wavevectors, on a superlattice that is at least 13 Å across.", "The LO–TO splitting is from Born charges and ε∞ found by perturbation theory with r²SCAN.", "The optical frequencies at Γ are without the shift of the longitudinal modes.", "The sums over the modes are given whether or not the crystal survives to each temperature, and leave out anharmonicity and thermal expansion.", "An instability between the calculated wavevectors could be missed, as could a weak one to a uniform strain.", "The Debye temperature is that of a Debye spectrum with the same mean frequency, and can lie far from the usual one, which rests on the sound waves.", "The dispersion's lines are in the reciprocal axes of the conventional cell, and run from Γ up to the wave that doubles the primitive cell. A point with * is interpolated, which is least sure for the lowest branches, and can make a real mode imaginary. At ζ = 0 the longitudinal modes have their shift for that direction.", "Wavevectors q are in the reciprocal axes of the conventional cell.", "The remaining notes are on the crystal's structure and ground state.", "The gap in r²SCAN is typically 20 to 30% too narrow, by our tests."], "values": {"has_imaginary_modes": false, "highest_frequency_cm-1": 1457, "optical_frequencies_at_gamma_cm-1": [295, 295, 303, 303, 313, 374, 374, 443, 457, 457, 470, 508, 542, 542, 551, 700, 700, 729, 733, 733, 758, 982, 990, 1266, 1266, 1266, 1266], "highest_longitudinal_frequency_at_gamma_cm-1": 1457, "frequencies_at_zone_boundary_cm-1": {"q = (0, 0, 3/2)": [127, 127, 226, 226, 232, 320, 320, 349, 409, 409, 425, 433, 433, 473, 505, 540, 549, 549, 705, 705, 730, 730, 787, 879, 990, 993, 1258, 1258, 1274, 1274], "q = (1/2, 0, 1/2)": [201, 237, 258, 263, 283, 300, 349, 379, 386, 396, 434, 441, 457, 460, 502, 514, 515, 571, 651, 697, 721, 732, 745, 765, 975, 984, 1271, 1309, 1350, 1411], "q = (0, 1/2, 1)": [214, 233, 261, 275, 278, 312, 313, 344, 377, 412, 426, 439, 461, 481, 503, 517, 525, 605, 645, 694, 716, 741, 749, 758, 974, 991, 1259, 1312, 1335, 1401]}, "dispersion_cm-1": {"(ζ, 0, 0)": {"ζ = 0": [0, 0, 0, 295, 303, 303, 313, 322, 374, 375, 443, 457, 457, 470, 508, 542, 551, 673, 700, 700, 729, 733, 758, 765, 981, 990, 1265, 1266, 1266, 1457], "ζ = 3/4": [163, 177, 241, 277, 286, 297, 319, 337, 380, 405, 421, 435, 460, 480, 499, 529, 544, 585, 675, 707, 715, 727, 764, 803, 982, 984, 1261, 1296, 1313, 1360], "ζ = 3/2": [214, 233, 261, 275, 278, 312, 313, 344, 377, 412, 426, 439, 461, 481, 503, 517, 525, 605, 645, 694, 716, 741, 749, 758, 974, 991, 1259, 1312, 1335, 1401]}, "(ζ, ζ, 0)": {"ζ = 0": [0, 0, 0, 295, 303, 303, 313, 322, 374, 375, 443, 457, 457, 470, 508, 542, 551, 673, 700, 700, 729, 733, 758, 765, 981, 990, 1265, 1266, 1266, 1457], "ζ = 1/3*": [223, 253, 257, 266, 294, 313, 352, 361, 386, 388, 403, 423, 467, 480, 489, 530, 537, 543, 689, 702, 712, 721, 739, 742, 979, 981, 1297, 1309, 1334, 1407], "ζ = 1/2": [214, 233, 261, 275, 278, 312, 313, 344, 377, 412, 426, 439, 461, 481, 503, 517, 525, 605, 645, 694, 716, 741, 749, 758, 974, 991, 1259, 1312, 1335, 1401]}, "(0, 0, ζ)": {"ζ = 0": [0, 0, 0, 295, 295, 303, 303, 374, 374, 403, 443, 457, 457, 470, 508, 542, 542, 561, 700, 700, 733, 733, 758, 889, 981, 1003, 1265, 1265, 1266, 1266], "ζ = 3/4*": [79, 79, 148, 260, 260, 315, 315, 385, 390, 390, 435, 446, 446, 471, 507, 547, 547, 550, 702, 702, 732, 732, 770, 886, 983, 1000, 1260, 1260, 1273, 1273], "ζ = 3/2": [127, 127, 226, 226, 232, 320, 320, 349, 409, 409, 425, 433, 433, 473, 505, 540, 549, 549, 705, 705, 730, 730, 787, 879, 990, 993, 1258, 1258, 1274, 1274]}}, "density_of_states": {"bin_width_cm-1": 100, "percent_of_modes": [0, 3, 14, 15, 15, 12, 5, 15, 1, 7, 0, 0, 5, 6, 2]}, "mean_frequency_cm-1": 616, "mean_frequency_by_element_cm-1": {"Mg": 299, "Si": 501, "B": 921, "O": 586}, "debye_temperature_of_the_mean_frequency_K": 1182, "widest_gap_cm-1": 251, "branch_groups": [{"branches": 24, "range_cm-1": [0, 889], "kinetic_energy_percent": {"O": 62, "B": 13, "Mg": 12, "Si": 12}}, {"branches": 2, "range_cm-1": [974, 1003], "kinetic_energy_percent": {"O": 97}}, {"branches": 4, "range_cm-1": [1254, 1457], "kinetic_energy_percent": {"B": 72, "O": 27}}], "zero_point_energy_meV_per_atom": 114.6, "vibrational_free_energy_meV_per_atom": {"50 K": 115, "100 K": 114, "200 K": 111, "298 K": 104, "600 K": 54, "1000 K": -61}, "vibrational_entropy_J_per_K_mol_atoms": {"50 K": 0.1, "100 K": 1.0, "200 K": 5.0, "298 K": 9.6, "600 K": 21.7, "1000 K": 32.9}, "isochoric_heat_capacity_J_per_K_mol_atoms": {"50 K": 0.4, "100 K": 2.8, "200 K": 9.2, "298 K": 13.8, "600 K": 20.4, "1000 K": 23.0}, "isochoric_specific_heat_at_298_K_J_per_g_K": 0.81, "mean_on_site_force_constant_N_per_m": {"Mg": 143, "Si": 478, "B": 647, "O": 403}, "rms_displacement_along_one_axis_at_298_K_Å": {"Mg": 0.069, "Si": 0.052, "B": 0.06, "O": 0.062}, "rms_displacement_along_one_axis_at_0_K_Å": {"Mg": 0.05, "Si": 0.039, "B": 0.049, "O": 0.048}, "rms_displacement_by_axis_at_298_K_Å": {"Mg": {"c": 0.069, "perpendicular to c": 0.07}, "Si": {"c": 0.057, "perpendicular to c": 0.05}, "B": {"c": 0.068, "perpendicular to c": 0.055}, "O": {"c": 0.07, "perpendicular to c": 0.057}}}, "structure": {"cell": {"a": 4.486, "c": 14.096}, "sites": [["Mg", "3a", 0, 0, 0], ["Si", "3b", 0, 0, 0.5], ["B", "6c", 0, 0, 0.2388], ["O", "18f", 0.0106, 0.3794, 0.9079]], "relaxed_in": "r²SCAN", "starting_structure": "a calculated one from the Alexandria database"}, "ground_state": {"method": "r²SCAN", "program": "dft", "energy_above_hull_meV_per_atom": 61, "magnetic_order": "none"}, "notes_on_the_results": {"notes": ["The zone's boundary is listed only where a wave doubles the cell. The softest mode there has 65% of its kinetic energy on O, 21% on Si and 14% on B, and moves the atoms mostly perpendicular to c."]}, "run_times": {"this_property": ["r²SCAN single point, 51 runs: from 6 s (10 atoms, 128 k-points) to 16 s (20 atoms, 64 k-points) on 4 vCPUs (AMD EPYC), summing to 10 min.", "r²SCAN single point, 60 runs (40 atoms, 32 k-points): 6 to 21 s each on 16 vCPUs, summing to 11 min.", "r²SCAN DFPT permittivity and Born charges with their ground state (10 atoms, 100 k-points, further k-points of its own for the field's response): 8 s on 16 vCPUs (Intel Xeon).", "phonopy, phonon spectrum and thermal properties from given force constants (10 atoms): 7 s on 4 vCPUs (Intel Xeon).", "phonopy, phonon density of states from given force constants (10 atoms): 5 s on 4 vCPUs (Intel Xeon).", "phonopy, phonon dispersion from given force constants (10 atoms): 2 s on 4 vCPUs (Intel Xeon).", "Together these used 3.7 vCPU-hours."]}}